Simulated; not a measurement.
{"formula": "Mo4Cr5", "space_group": "I4/mmm", "property": "magnetocrystalline anisotropy and orbital moments", "method": {"name": "r²SCAN with spin–orbit coupling, in the projected form, by second variation, summed by tetrahedra, without the spins' canting", "program": "dft", "known_error": "On 20 ferromagnetic metals in our tests, given their measured structures and orders, it had the measured easy direction for 16 and the anisotropy constant within a factor of two for 10, but another order can reverse its sign. r²SCAN has no unique form for spins that can tilt. On 60 random magnets with small cells, in the DFT code but with smearing, older PAW data and coarser k-meshes, the spin–orbit part in its multicollinear form, which we trust less, differed from the projected form's by a median of 21%, and had the other sign for 6."}, "notes": ["The anisotropy is for 0 K, and includes the dipolar energy. We haven't tested the orbital moments against measurements.", "The remaining notes are on the crystal's structure and ground state.", "r²SCAN puts the magnetic metals Cr, Fe and Co too low in energy beside many of their compounds, so one that has been made can seem unstable, most of all where that element is among its competing phases.", "r²SCAN can give a metal moments that are too large, or that the real one lacks, and can choose the wrong order.", "r²SCAN's large moments on Cr made several metals' volumes over 5% too large in our tests."], "structure": {"cell": {"a": 9.122, "c": 3.061}, "sites": [["Mo", "8i", 0.3299, 0, 0], ["Cr", "2a", 0, 0, 0], ["Cr", "8h", 0.3351, 0.3351, 0]], "relaxed_in": "r²SCAN", "starting_structure": "a calculated one from the Alexandria database"}, "values": {"anisotropy_constant_MJ_per_m3": -0.31, "anisotropy_energy_meV_per_magnetic_atom": -0.049, "easy_plane_at_right_angles_to": "c", "direction_is_clear_of_the_k_point_error": true, "orbital_moments_μB": {"spins along c": {"Mo": -0.007, "Cr1": -0.011, "Cr2": -0.012}, "spins along a": {"Mo": -0.006, "Cr1": -0.012, "Cr2": -0.011}}}, "ground_state": {"method": "r²SCAN", "program": "dft", "energy_above_hull_meV_per_atom": 121, "magnetic_order": "antiferromagnetic"}, "notes_on_the_results": {"notes": ["In the calculated order, spins are opposed in all of the Cr1–Cr2 pairs at 2.62 Å and in all of the Cr2–Cr2 pairs at 2.68 Å. An element's sites are numbered as they come in the structure. The real crystal's pattern can be another.", "Spin–orbit coupling is added to the collinear state by second variation. In r²SCAN the spin moments within atomic spheres are Mo ±0.71, Cr1 ±2.67, Cr2 ±2.14 μB. The magnetic atoms are taken to be those of Cr1 and Cr2.", "The spins lie in the plane at right angles to c. Along c they cost 0.049 meV per magnetic atom more, so K = −0.310 MJ/m³, to within about 0.015 from the k-points and how they are summed.", "In meV per magnetic atom, the energy along a less that along c is made of −0.048 from spin–orbit coupling in second variation with smearing, −0.004 from removing the smearing and +0.003 from the dipolar fields between the atoms (without a sample's shape). Half the change in each element's spin–orbit energy is Mo −0.019, Cr −0.029. That splits what two elements cause together equally between them, and would add up to the first part if second order were exact.", "Orbital moments are means over a site's atoms, projected on orthogonalised (Löwdin) atomic orbitals, in second variation, and positive where parallel to the atom's spin.", "The dipolar part is summed over the spin density of the run without spin–orbit coupling. It leaves out each atom's field on itself, taking an atom to be all the points that lie nearest to it.", "In its projected form, r²SCAN sees the spin density only along the direction that is being tested, so a tilt of the spins away from that direction has no exchange field. Symmetry lets the spins cant when they lie along some of these directions. The projected form leaves out the energy of that canting, which can exceed the whole anisotropy, and reverse its sign.", "The finest k-mesh has 1,296 points. The directions' energies are summed on it by tetrahedra, which have no smearing but converge more slowly with the k-mesh. The density, the spin and orbital moments and the elements' shares have a Gaussian smearing of 0.1 eV. The PAW data and the cutoff, of 528 eV, are the defaults of the DFT code."]}, "run_times": {"this_property": ["r²SCAN single point (18 atoms, 162 k-points, spin-polarised): 23 s on 8 vCPUs (Intel Xeon).", "NumPy and SciPy, dipolar sum over the spin density: 8 s on 8 vCPUs (Intel Xeon).", "r²SCAN single point with force-theorem magnetic anisotropy, continued from the converged state (18 atoms, 162 k-points, 1,296-point k-mesh for the non-self-consistent bands, spin-polarised): 5.4 min on 8 vCPUs (Intel Xeon).", "Together these used 47 vCPU-minutes."]}}